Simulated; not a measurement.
{"title": "Selective deposition: binding and first reactions of aniline on Si₀.₅Ge₀.₅(100)-(2×1), with one H on each dimer atom", "notation": "A star marks what is bound to the surface.", "series": [{"series": "Selective deposition: aniline on each surface", "what_changes": "the surface"}, {"series": "Selective deposition: each inhibitor on Si₀.₅Ge₀.₅(100)-(2×1), with one H on each dimer atom", "what_changes": "the inhibitor"}], "method": {"slab": "The slab was cut from the bulk crystal, with 7 atomic layers and an H-capped back. The lowest 2 layers and their H are held. For this record DFT relaxed all but the 32 held atoms of the slab's 80 (Ge₂₈Si₂₈H₂₄), in a periodic cell of 11.07 by 11.07 Å at 90° (1.22 nm²) that is 30 Å high.", "dft": "Plane-wave PAW DFT in our DFT code, with a cutoff of 510 eV (around which the plane waves fade out), a 2×2 mesh of k-points shifted from Γ by 0.5 and 0.5 of a step, Gaussian smearing of 0.01 eV and a dipole correction. Each gas is one molecule in a box, at the same cutoff. Structures were converged on r²SCAN+rVV10's own forces, to 0.03 eV/Å unless a doubt says otherwise, by our optimiser, in which a learned potential only chooses the next point. Each energy is then a single point with a search for lower electronic states, magnetic ones included. The values in HSE06-D3(BJ), optB88-vdW, rev-vdW-DF2 and ωB97M-V are such single points on r²SCAN+rVV10's structures, and not those methods' own minima or saddles. VASP 6.6.1 repeated r²SCAN+rVV10's single points, with its own PAW datasets and a cutoff of 600 eV.", "search_for_poses": "Poses of the whole molecule were proposed by the learned potential PET-MAD-S 1.6.0 and another learned potential, from 240 starts and by brief heating. DFT relaxed 6 of the lowest. The bound state is the lowest that stayed whole, of those and of the reactions' own starts, and a lower one may exist.", "search_for_reactions": "The sorts of reaction were chosen by rule, from the molecule's groups and the face's sites. Each was searched with the potential PET-MAD (PET-MAD-S 1.6, learned from r²SCAN without spin), with D3(BJ) added, from many docked starts at a few sites of each kind and from the lowest poses, by climbing from half-made bonds and by driving them. A second search with a learned potential proposed further paths. DFT followed the likeliest paths of the likeliest sorts, going by their tops and by how firmly their products are held. A product is its own path's, where one was joined, and a lower one may lie at another site. A saddle has a negative curvature in DFT, and was followed down on both sides. No barrier was searched for between the gas, the bound state and a path's own start. A lower path, or another reaction altogether, may exist.", "warnings": "The optimiser's points go through the program's interface for dynamics, which can warn of a trajectory's energy whenever the search jumps to an unrelated structure. A real change of electronic state at a given structure shows against its single point, and is then listed as a doubt.", "states": "All of these are r²SCAN+rVV10's, unless a key names another method. An atom's number is its place in the cell, and a bonded neighbour is any atom within about 1.3 times the sum of the covalent radii, which at a saddle can be a mere contact. Energies count from the surface before the step, with any arriving gas far away. An imaginary wavenumber is from DFT's curvature along a direction that the optimiser's model gave, so its size is a lower limit. Bader's charges are left out where their basins were doubtful, and on a slab with covalent bonds between like atoms, where their signs can mislead. Löwdin's are on another scale, and are too positive by the electrons that their orbitals miss, as their mean shows. A slab's gap and edges are those of the whole thin slab at its k-points, surface states and underside included, so they aren't the material's own. Those points omit Γ, so they can overstate even the slab's gap, and serve only to compare states. Where a molecule has no bound empty level, its LUMO is a state of its box. The dipole is the whole cell's, and is positive where its positive end is on top. Lists of vibrations hold the other atoms still, and so can give a smaller imaginary one. Positions are those of the molecule and the atoms that hold it, with the vacuum along +z."}, "known_errors": ["This method's transition states missed our check against measurements: r²SCAN+rVV10 put 18 of 19, mostly of small molecules on silicon and metals, lower against the gas than experiments do, and was off by 0.38 eV on average (76% of their mean size, or 3.7 decades in a rate at 250 °C), and rev-vdW-DF2 by 0.30 eV (59%). A second check judged r²SCAN+rVV10's mean errors by pass marks that we fixed beforehand. Its measurements are mostly of small molecules, and its desorptions mostly of weakly bound ones, near 200 K. The 55 free-energy barriers to desorption from metals were 22% off, mostly too high, which passes, but is no better than guessing one value for all (rev-vdW-DF2 was 30% off, mostly too low, and misses). Without Au and Ag r²SCAN+rVV10's error is 32%, which would miss. The 31 on bare oxides and graphite were 18% off, which passes (rev-vdW-DF2 was 29% off, and misses). The 20 prefactors of desorption were 1.5 decades off, mostly too high, which only just passes, but is no better than guessing one value for all. The 16 free-energy barriers to a first reaction on metals were 26% off, mostly too low, which misses (rev-vdW-DF2 was 26% off, mostly too low, and misses). The 14 free-energy barriers to a layer's decomposition on metals were 51% off, mostly too high, which misses, and is no better than guessing one value for all (rev-vdW-DF2 was 50% off, and misses). The worst was four times too high, in a perfect layer that left its fragments no free site, and 3 more layers gave no value. The 10 chances that a precursor reacts at a collision were 4.2 decades off, too high in 8, which misses, and is no better than guessing one value for all (rev-vdW-DF2 was 4.0 decades off, too high in 8, and misses). About half of those references are our estimates from the dose that saturates a face, whereas the calculation is for its best site. The 12 chances that H₂ or CH₄ reacts at a collision with a metal were 1.6 decades off, too high in 12, which passes (rev-vdW-DF2 was 1.0 decades off, too high in 10, and passes). The 43 full layers' densities were 27% off, which misses. On metals the outcome was right for 42 of 43 molecules that react on heating, and 18 of 27 that leave whole, which misses. Another 5 of its slowest cases hadn't ended. No rate was checked for a precursor of Mo, Ru or Hf, on a native oxide, or for any precursor on a layer.", "In r²SCAN+rVV10, 39 bound states moved by 0.02 eV on average (1% of the binding), and by 0.2 eV at most. The tops of 34 fastest reactions moved by 0.11 eV (11% of the barrier): four were lower by 0.1 to 0.5 eV, and three were higher, the worst by 0.8 and 1.2 eV. Once a slower reaction's top fell by 0.5 eV, which made it the fastest. Both searches share their potentials and their rules for sites, so they can miss the same path.", "Outside the rates, energies are electronic ones, extrapolated to no smearing, with no zero-point, thermal or entropy terms and no spin–orbit coupling. They hold for this slab and coverage, and the slab's size wasn't varied for this case.", "The face is one ideal slab, without steps, defects or impurities other than any that its description names, and it carries one such molecule in each cell.", "These are calculated steps on ideal slabs, and no forecast of whether or where a film grows, even where the methods agree. A rule that we built on such steps called 22 of 50 published cases of selective deposition rightly (44%), where always saying “no selectivity” gets 25.", "Our H-terminated SiGe(100) is taken to keep all its H, but a dimer's loss of H₂ costs only 1.7 eV on average in r²SCAN+rVV10. So a hot face has some bare dimers, whose reactions are left out, and can outweigh those that are given."], "doubts": ["The alloy is one random arrangement, with each layer half Ge and every dimer Si–Ge, whereas Ge gathers at a real face."], "binding": {"value": {"quantity": "adsorption energy, which is negative where it binds. With its sign turned it's the barrier to desorption, if none lies in the way of adsorption", "eV": {"r²SCAN+rVV10": -0.4, "HSE06-D3(BJ)": -0.51, "optB88-vdW": -0.51, "rev-vdW-DF2": -0.39, "ωB97M-V": -0.49, "r²SCAN+rVV10 in VASP": -0.42}, "agreement": "The slab's 5 methods with dispersion agree on the sign, and span 0.12 eV, or 30% of r²SCAN+rVV10's value."}, "relaxed_poses_above_the_lowest_in_r²SCAN+rVV10_eV": "0.00, 0.00, 0.01, 0.01, 0.01, 0.01. These are the relaxations' own energies, before any search for a lower magnetic state.", "held_by": "no bond or hydrogen bond, going by distances", "shortest_distances_Å": {"its C to the face's H": 2.64}, "states": {"the surface alone": {"bonded_neighbours_Å": {"H80": "Ge56 1.54"}, "loewdin_charges_e": {"H80": -0.01, "mean of all atoms": 0.03}, "gap_eV": {"r²SCAN+rVV10": 1.68, "HSE06-D3(BJ)": 2.07}, "band_edges_from_the_vacuum_eV": {"r²SCAN+rVV10": {"highest_filled": -5.06, "lowest_empty": -3.38}, "HSE06-D3(BJ)": {"highest_filled": -5.27, "lowest_empty": -3.2}}, "dipole_e_Å": 0.01}, "the free molecule": {"bonded_neighbours_Å": {"N81": "H88 1.01, H89 1.01, C82 1.39", "C82": "N81 1.39, C87 1.40, C83 1.40", "C83": "H90 1.08, C84 1.39, C82 1.40"}, "loewdin_charges_e": {"N81": -0.55, "C82": 0.2, "C83": -0.17, "mean of all atoms": 0.04}, "homo_lumo_gap_eV": {"r²SCAN+rVV10": 4.29, "HSE06-D3(BJ)": 5.05}}, "the bound molecule": {"bonded_neighbours_Å": {"H80": "Ge56 1.53", "N81": "H88 1.01, H89 1.01, C82 1.39", "C82": "N81 1.39, C83 1.40, C87 1.40", "C83": "H90 1.08, C84 1.39, C82 1.40"}, "loewdin_charges_e": {"H80": 0.0, "N81": -0.53, "C82": 0.19, "C83": -0.17, "mean of all atoms": 0.03}, "gap_eV": {"r²SCAN+rVV10": 1.67, "HSE06-D3(BJ)": 2.07}, "dipole_e_Å": 0.04}}, "vibrations": {"method": "r²SCAN+rVV10, harmonic, with imaginary wavenumbers written as negative", "moving_atoms": "C6H7N", "zero_point_energy_less_the_reactants_eV": 0.02, "wavenumbers_per_cm": [3651, 3544, 3186, 3168, 3164, 3152, 3148, 1644, 1630, 1619, 1528, 1498, 1377, 1363, 1304, 1198, 1177, 1133, 1063, 1048, 1014, 990, 971, 884, 835, 829, 764, 709, 633, 575, 537, 507, 413, 393, 341, 232, 73, 57, 49, 43, 33, 31]}, "positions_Å": "Ge56 3.25 2.16 15.16; H80 2.78 2.43 16.58; N81 2.83 5.71 17.38; C82 2.83 4.56 18.16; C83 1.62 3.91 18.47; C84 1.63 2.70 19.15; C85 2.83 2.11 19.54; C86 4.02 2.76 19.25; C87 4.03 3.98 18.57; H88 3.64 6.29 17.45; H89 1.97 6.24 17.38; H90 0.68 4.35 18.16; H91 0.69 2.21 19.37; H92 2.83 1.17 20.06; H93 4.97 2.33 19.56; H94 4.97 4.47 18.35"}, "reactions": [{"sort": "scission of its N–H bond", "equation": "aniline → NHPh* + H*, by N–H scission, opening one of the face's Si–Ge bonds", "reacting_bonds": {"where_the_path's_search_began": "with the molecule's H brought to a GeH bonded to three Si, and its N to a SiH bonded to three Ge, across the bond between those", "bonds_to_form": ["H88–Ge50", "N81–Si53"], "bonds_to_break": ["N81–H88", "Ge50–Si53"]}, "outcome": "Two saddles were found on the path.", "values": [{"quantity": "barrier, from the bound molecule to the highest saddle", "eV": {"r²SCAN+rVV10": 0.9, "HSE06-D3(BJ)": 0.9, "optB88-vdW": 0.84, "rev-vdW-DF2": 0.84, "ωB97M-V": 0.92, "r²SCAN+rVV10 in VASP": 0.9}, "agreement": "The slab's 5 methods with dispersion span 0.08 eV, or 9% of r²SCAN+rVV10's value."}, {"quantity": "energy of the highest saddle, from the reactants apart", "eV": {"r²SCAN+rVV10": 0.5, "HSE06-D3(BJ)": 0.39, "optB88-vdW": 0.33, "rev-vdW-DF2": 0.45, "ωB97M-V": 0.43, "r²SCAN+rVV10 in VASP": 0.49}, "agreement": "The slab's 5 methods with dispersion agree on the sign, and span 0.17 eV, or 34% of r²SCAN+rVV10's value."}, {"quantity": "reaction energy with all the products on the surface, from the reactants apart", "eV": {"r²SCAN+rVV10": -0.5, "HSE06-D3(BJ)": -0.53, "optB88-vdW": -0.59, "rev-vdW-DF2": -0.41, "ωB97M-V": -0.63, "r²SCAN+rVV10 in VASP": -0.51}, "agreement": "The slab's 5 methods with dispersion agree on the sign, and span 0.22 eV, or 44% of r²SCAN+rVV10's value."}], "notes": ["Where two minima follow each other on the path, the saddle between them wasn't located. They can differ in conformation or in bonding."], "states": [{"state": "the path's start", "is": "a minimum", "energy_eV": -0.37, "lengths_Å": {"H88–Ge50": 3.68, "N81–Si53": 3.89, "N81–H88": 1.01, "Ge50–Si53": 2.45}, "bonded_neighbours_Å": {"Ge50": "H74 1.54, Si47 2.40, Si42 2.41, Si53 2.45", "Si53": "H77 1.49, Ge46 2.38, Ge45 2.39, Ge50 2.45", "N81": "H88 1.01, H89 1.01, C82 1.39", "H88": "N81 1.01"}, "loewdin_charges_e": {"Ge50": 0.03, "Si53": 0.24, "N81": -0.54, "H88": 0.33, "mean of all atoms": 0.03}, "gap_eV": {"r²SCAN+rVV10": 1.67, "HSE06-D3(BJ)": 2.07}, "dipole_e_Å": 0.13}, {"state": "saddle 1", "is": "a saddle", "energy_eV": 0.5, "lengths_Å": {"H88–Ge50": 2.61, "N81–Si53": 1.98, "N81–H88": 1.02, "Ge50–Si53": 3.07}, "angles_deg": {"N81–H88–Ge50": 121, "Si53–Ge50–H88": 50, "H88–N81–Si53": 106, "Ge50–Si53–N81": 77}, "imaginary_wavenumber_per_cm": 86, "bonded_neighbours_Å": {"Ge50": "H74 1.57, Si47 2.39, Si42 2.40", "Si53": "H77 1.52, N81 1.98, Ge45 2.37, Ge46 2.37", "N81": "H89 1.02, H88 1.02, C82 1.45, Si53 1.98", "H88": "N81 1.02"}, "loewdin_charges_e": {"Ge50": -0.28, "Si53": 0.45, "N81": -0.44, "H88": 0.34, "mean of all atoms": 0.03}, "gap_eV": {"r²SCAN+rVV10": 1.66}, "dipole_e_Å": 0.7}, {"state": "intermediate 1", "is": "a minimum", "energy_eV": 0.27, "lengths_Å": {"H88–Ge50": 2.22, "N81–Si53": 1.89, "N81–H88": 1.08, "Ge50–Si53": 3.91}}, {"state": "intermediate 2", "is": "a minimum", "energy_eV": 0.27, "lengths_Å": {"H88–Ge50": 2.17, "N81–Si53": 1.89, "N81–H88": 1.09, "Ge50–Si53": 3.97}}, {"state": "saddle 2", "is": "a saddle", "energy_eV": 0.33, "lengths_Å": {"H88–Ge50": 1.87, "N81–Si53": 1.84, "N81–H88": 1.29, "Ge50–Si53": 3.92}, "angles_deg": {"N81–H88–Ge50": 171, "Si53–Ge50–H88": 31, "H88–N81–Si53": 106, "Ge50–Si53–N81": 52}, "imaginary_wavenumber_per_cm": 927, "bonded_neighbours_Å": {"Ge50": "H74 1.55, H88 1.87, Si47 2.40, Si42 2.41", "Si53": "H77 1.49, N81 1.84, Ge45 2.38, Ge46 2.38", "N81": "H89 1.02, H88 1.29, C82 1.44, Si53 1.84", "H88": "N81 1.29, Ge50 1.87"}, "loewdin_charges_e": {"Ge50": -0.2, "Si53": 0.57, "N81": -0.49, "H88": 0.17, "mean of all atoms": 0.03}, "gap_eV": {"r²SCAN+rVV10": 1.7, "HSE06-D3(BJ)": 2.1}, "dipole_e_Å": 0.44}, {"state": "the path's end", "is": "a minimum", "energy_eV": -0.5, "lengths_Å": {"H88–Ge50": 1.53, "N81–Si53": 1.73, "N81–H88": 2.66, "Ge50–Si53": 4.35}, "bonded_neighbours_Å": {"Ge50": "H88 1.53, H74 1.54, Si47 2.38, Si42 2.40", "Si53": "H77 1.49, N81 1.73, Ge45 2.37, Ge46 2.39", "N81": "H89 1.01, C82 1.39, Si53 1.73", "H88": "Ge50 1.53"}, "loewdin_charges_e": {"Ge50": 0.12, "Si53": 0.64, "N81": -0.59, "H88": -0.04, "mean of all atoms": 0.03}, "gap_eV": {"r²SCAN+rVV10": 1.68, "HSE06-D3(BJ)": 2.09}, "dipole_e_Å": 0.04}], "vibrations_at_its_top": {"method": "r²SCAN+rVV10, harmonic, with imaginary wavenumbers written as negative", "moving_atoms": "C6H9GeNSi", "zero_point_energy_less_the_reactants_eV": 0.06, "wavenumbers_per_cm": [3452, 3328, 3192, 3183, 3172, 3166, 3160, 2001, 1893, 1641, 1633, 1576, 1523, 1500, 1379, 1366, 1216, 1199, 1185, 1164, 1124, 1099, 1050, 1021, 1008, 984, 962, 921, 845, 806, 765, 713, 700, 688, 629, 569, 547, 543, 476, 446, 413, 372, 352, 284, 197, 187, 172, 127, 92, 75, 59, 34, 25, -94]}, "positions_Å": {"the path's end": "Si42 6.95 6.87 13.85; Ge45 9.65 4.18 13.84; Ge46 12.37 6.96 13.98; Si47 9.75 9.67 13.91; Ge50 8.19 8.42 15.21; Si53 11.21 5.29 15.24; H74 7.15 9.42 15.74; H77 12.29 4.30 15.53; N81 10.45 5.70 16.74; C82 11.04 6.28 17.86; C83 10.25 6.80 18.89; C84 10.83 7.37 20.01; C85 12.22 7.43 20.13; C86 13.01 6.90 19.12; C87 12.44 6.33 18.00; H88 8.83 7.79 16.44; H89 9.44 5.72 16.76; H90 9.17 6.76 18.80; H91 10.20 7.78 20.79; H92 12.67 7.88 21.01; H93 14.09 6.94 19.20; H94 13.07 5.91 17.22"}}, {"sort": "coupling of its N–H with the face's Si–H, which frees H₂", "equation": "Si–H* + aniline → Si–NHPh* + H₂", "reacting_bonds": {"where_the_path's_search_began": "at a SiH bonded to two Ge and one Si, with that group's own hydrogen", "bonds_to_form": ["H73–H88", "N81–Si49"], "bonds_to_break": ["Si49–H73", "N81–H88"]}, "outcome": "One saddle was found on the path.", "values": [{"quantity": "barrier, from the bound molecule to the highest saddle", "eV": {"r²SCAN+rVV10": 1.63, "HSE06-D3(BJ)": 1.65, "rev-vdW-DF2": 1.57, "ωB97M-V": 1.82, "r²SCAN+rVV10 in VASP": 1.63}}, {"quantity": "energy of the highest saddle, from the reactants apart", "eV": {"r²SCAN+rVV10": 1.23, "HSE06-D3(BJ)": 1.14, "optB88-vdW": 1.13, "rev-vdW-DF2": 1.19, "ωB97M-V": 1.33, "r²SCAN+rVV10 in VASP": 1.21}, "agreement": "The slab's 5 methods with dispersion agree on the sign, and span 0.20 eV, or 16% of r²SCAN+rVV10's value."}, {"quantity": "reaction energy with all the products on the surface, from the reactants apart", "eV": {"r²SCAN+rVV10": -0.48, "HSE06-D3(BJ)": -0.55, "optB88-vdW": -0.65, "rev-vdW-DF2": -0.5, "ωB97M-V": -0.56, "r²SCAN+rVV10 in VASP": -0.49}, "agreement": "The slab's 5 methods with dispersion agree on the sign, and span 0.17 eV, or 35% of r²SCAN+rVV10's value."}, {"quantity": "reaction energy with the by-product in the gas, from the reactants apart", "eV": {"r²SCAN+rVV10": -0.42, "HSE06-D3(BJ)": -0.46, "optB88-vdW": -0.57, "rev-vdW-DF2": -0.44, "ωB97M-V": -0.48, "r²SCAN+rVV10 in VASP": -0.43}, "agreement": "The slab's 5 methods with dispersion agree on the sign, and span 0.15 eV, or 36% of r²SCAN+rVV10's value."}, {"quantity": "desorption energy of the by-product, which includes the surface's relaxation afterwards, with no barrier searched for", "eV": {"r²SCAN+rVV10": 0.06, "HSE06-D3(BJ)": 0.08, "optB88-vdW": 0.08, "rev-vdW-DF2": 0.06, "ωB97M-V": 0.08, "r²SCAN+rVV10 in VASP": 0.06}, "agreement": "The slab's 5 methods with dispersion agree on the sign, and span 0.02 eV, about a value near zero."}], "states": [{"state": "the saddle", "is": "a saddle", "energy_eV": 1.23, "lengths_Å": {"H73–H88": 1.12, "N81–Si49": 1.9, "Si49–H73": 1.87, "N81–H88": 1.24}, "angles_deg": {"Si49–H73–H88": 77, "N81–H88–H73": 138, "H73–Si49–N81": 71, "H88–N81–Si49": 73}, "imaginary_wavenumber_per_cm": 1425, "bonded_neighbours_Å": {"Si49": "H73 1.87, N81 1.90, Si42 2.36, Ge52 2.45, Ge41 2.46", "H73": "Si49 1.87", "N81": "H89 1.02, H88 1.24, C82 1.42, Si49 1.90", "H88": "N81 1.24"}, "loewdin_charges_e": {"Si49": 0.45, "H73": -0.23, "N81": -0.52, "H88": 0.25, "mean of all atoms": 0.03}, "gap_eV": {"r²SCAN+rVV10": 1.68, "HSE06-D3(BJ)": 2.08}, "dipole_e_Å": 0.32}, {"state": "the path's end", "is": "a minimum", "energy_eV": -0.48, "lengths_Å": {"H73–H88": 0.74, "N81–Si49": 1.75, "Si49–H73": 4.15, "N81–H88": 2.67}, "bonded_neighbours_Å": {"Si49": "N81 1.75, Si42 2.36, Ge41 2.41, Ge52 2.47", "H73": "H88 0.74", "N81": "H89 1.01, C82 1.40, Si49 1.75", "H88": "H73 0.74"}, "loewdin_charges_e": {"Si49": 0.53, "H73": 0.03, "N81": -0.6, "H88": 0.03, "mean of all atoms": 0.03}, "dipole_e_Å": 0.07}, {"state": "the surface after the step", "is": "a minimum", "lengths_Å": {"N81–Si49": 1.75}, "bonded_neighbours_Å": {"Si49": "N81 1.75, Si42 2.36, Ge41 2.41, Ge52 2.46", "N81": "H89 1.01, C82 1.40, Si49 1.75"}, "loewdin_charges_e": {"Si49": 0.54, "N81": -0.6, "mean of all atoms": 0.03}, "band_edges_from_the_vacuum_eV": {"r²SCAN+rVV10": {"highest_filled": -4.96, "lowest_empty": -3.32}, "HSE06-D3(BJ)": {"highest_filled": -5.19, "lowest_empty": -3.15}}, "dipole_e_Å": 0.07}]}, {"sort": "coupling of its N–H with the face's Ge–H, which frees H₂", "equation": "Ge–H* + aniline → Ge–NHPh* + H₂", "outcome": "DFT joined no sound path from the reactants to the product. Nor did it find a saddle near the proposed top.", "doubts": ["Some of these results are doubtful; see the notes after them."], "values": [{"quantity": "barrier, from the bound molecule to the constrained top", "eV": {"HSE06-D3(BJ)": 2.12, "optB88-vdW": 1.96, "rev-vdW-DF2": 1.93, "ωB97M-V": 2.36, "r²SCAN+rVV10 in VASP": 2.03}}, {"quantity": "energy of the constrained top, from the reactants apart", "eV": {"HSE06-D3(BJ)": 1.61, "optB88-vdW": 1.45, "rev-vdW-DF2": 1.54, "ωB97M-V": 1.88, "r²SCAN+rVV10 in VASP": 1.62}}, {"quantity": "reaction energy with the by-product in the gas, from the reactants apart", "eV": {"r²SCAN+rVV10": -0.04, "HSE06-D3(BJ)": -0.08, "optB88-vdW": -0.22, "rev-vdW-DF2": -0.08, "ωB97M-V": -0.07, "r²SCAN+rVV10 in VASP": -0.05}, "agreement": "The slab's 5 methods with dispersion agree on the sign, and span 0.18 eV, about a value near zero."}], "states": [{"state": "the constrained top", "lengths_Å": {"H80–H89": 1.02, "N81–Ge56": 2.18, "Ge56–H80": 1.81, "N81–H89": 1.28}, "bonded_neighbours_Å": {"Ge56": "H80 1.81, N81 2.18, Si48 2.41, Si51 2.47, Ge41 2.51", "H80": "Ge56 1.81", "N81": "H88 1.02, H89 1.28, C82 1.40, Ge56 2.18", "H89": "N81 1.28"}, "loewdin_charges_e": {"Ge56": 0.28, "H80": -0.17, "N81": -0.52, "H89": 0.24, "mean of all atoms": 0.03}, "gap_eV": {"HSE06-D3(BJ)": 2.03}, "dipole_e_Å": 0.16}, {"state": "the surface after the step", "is": "a minimum", "lengths_Å": {"N81–Ge52": 1.88}, "bonded_neighbours_Å": {"Ge52": "N81 1.88, Ge45 2.45, Ge44 2.45, Si49 2.46", "N81": "H88 1.01, C82 1.40, Ge52 1.88"}, "loewdin_charges_e": {"Ge52": 0.37, "N81": -0.56, "mean of all atoms": 0.03}, "gap_eV": {"r²SCAN+rVV10": 1.63}, "band_edges_from_the_vacuum_eV": {"r²SCAN+rVV10": {"highest_filled": -5.08, "lowest_empty": -3.45}, "HSE06-D3(BJ)": {"highest_filled": -5.31, "lowest_empty": -3.28}}, "dipole_e_Å": -0.02}], "notes_on_the_results": {"doubts": ["Its top is no saddle, but a structure on the way that stands in for one, so it's rough."]}}], "rates": {"about": "Rates are by transition-state theory, from each named method's energies on r²SCAN+rVV10's structures, with a value for each temperature. The spread is the range of the methods' logarithms. rev-vdW-DF2 and optB88-vdW are close kin, so their agreement shows little. Gases are ideal, with their translation, rigid rotation, symmetry number and spin. Calculated vibrations are r²SCAN+rVV10's harmonic ones, of the whole molecule and of the surface's light atoms that it engages. A small imaginary one counts as real, and any under 50 cm⁻¹ is raised to that. Estimated vibrations come from a rule of ours, which turns a gas's rigid motions into soft vibrations and is fitted to calculated ones, so their prefactors are only typical ones. On 919 calculated states, most of them outside that fit, it misses the free energy's thermal part by 12% on average (about 13-fold in a rate at 280 °C), and by far more with bulky ligands, so it's shifted to match a like calculated state where there is one. Every site is taken to cover 0.2 nm², to match the calculated one, to ignore its neighbours and to trap each molecule that strikes it while it's empty. Desorption follows from that by detailed balance. “At once” marks a constant over kT/h, about 10¹³ s⁻¹, where this theory fails and no spread is given. A reaction's rate is how fast an unreacted site is converted for good, if that were its only reaction. A product can fall back until its by-product leaves, or until a further step uses it up, which is assumed to take a second. Only the time that a site spends unreacted is counted, so a rate can exceed that step's. The rate includes the wait for a molecule, so it can't exceed the collisions, and methods that all reach that limit may still differ on the barrier. Tunnelling, other conformers and a weakly bound molecule's free gliding are left out, so the spread isn't the whole error. These are single steps on an ideal face, and not rates of growth.", "celsius": [150, 250, 350, 450], "gas_pressure_Pa": 10, "log10_collisions_with_a_site_per_second": [4.4, 4.4, 4.3, 4.3], "the_whole_molecule": {"vibrations": "calculated", "entropy_of_adsorption_J_per_mol_K_at_250_C_and_1_bar": -153, "desorption": {"log10_rate_constant_per_second": {"r²SCAN+rVV10": [12.7, "at once", "at once", "at once"], "rev-vdW-DF2": [12.8, "at once", "at once", "at once"], "optB88-vdW": [11.3, 12.3, 12.9, "at once"], "HSE06-D3(BJ)": [11.3, 12.3, 12.9, "at once"], "ωB97M-V": [11.7, 12.5, 13.1, "at once"], "spread": [1.5, null, null, null]}}, "log10_share_of_sites_taken_if_it_did_not_react": {"r²SCAN+rVV10": [-8.2, -9.0, -9.4, -9.8], "rev-vdW-DF2": [-8.4, -9.1, -9.6, -9.9], "optB88-vdW": [-6.9, -7.9, -8.5, -9.0], "HSE06-D3(BJ)": [-6.9, -7.9, -8.6, -9.0], "ωB97M-V": [-7.2, -8.2, -8.8, -9.2], "spread": [1.5, 1.2, 1.1, 0.9]}}, "reactions": [{"equation": "aniline → NHPh* + H*, by N–H scission, opening one of the face's Si–Ge bonds", "note": "By r²SCAN+rVV10 at 250 °C its product mostly falls back, so its rate rests on the assumed further step, and would be higher if that is quicker.", "vibrations": "calculated", "over_its_transition_state_from_the_bound_molecule": {"log10_prefactor_per_second_at_250_C": 11.2, "arrhenius_activation_energy_eV_at_250_C": {"r²SCAN+rVV10": 0.91, "rev-vdW-DF2": 0.85, "optB88-vdW": 0.85, "HSE06-D3(BJ)": 0.91, "ωB97M-V": 0.92}, "log10_rate_constant_per_second": {"r²SCAN+rVV10": [0.4, 2.5, 3.9, 4.9], "rev-vdW-DF2": [1.1, 3.1, 4.4, 5.3], "optB88-vdW": [1.1, 3.0, 4.3, 5.3], "HSE06-D3(BJ)": [0.4, 2.5, 3.9, 4.9], "ωB97M-V": [0.2, 3.7, 4.8]}}, "log10_reverse_rate_constant_per_second": {"r²SCAN+rVV10": [-0.6, 1.9, 3.6, 4.9], "rev-vdW-DF2": [1.0, 3.2, 4.7, 5.8], "optB88-vdW": [0.4, 2.7, 4.3, 5.4], "HSE06-D3(BJ)": [0.3, 2.7, 4.3, 5.4], "ωB97M-V": [-1.4, 1.3, 3.1, 4.4], "spread": [2.4, 1.9, 1.6, 1.4]}, "log10_rate_of_first_reaching_its_product_per_site_per_second": {"r²SCAN+rVV10": [-7.9, -6.5, -5.6, -4.9], "rev-vdW-DF2": [-7.3, -6.1, -5.2, -4.6], "optB88-vdW": [-5.8, -4.9, -4.2, -3.7], "HSE06-D3(BJ)": [-6.5, -5.5, -4.7, -4.1], "ωB97M-V": [-7.0, -5.8, -5.0, -4.4], "spread": [2.1, 1.6, 1.4, 1.2]}, "log10_rate_per_site_per_second_if_it_were_the_only_reaction": {"r²SCAN+rVV10": [-8.0, -8.4, -9.2, -9.8], "rev-vdW-DF2": [-8.3, -9.3, -9.9, -10.3], "optB88-vdW": [-6.4, -7.6, -8.5, -9.1], "HSE06-D3(BJ)": [-7.0, -8.1, -8.9, -9.5], "ωB97M-V": [-7.0, -7.1, -8.1, -8.8], "spread": [1.9, 2.2, 1.8, 1.5]}}, {"equation": "Si–H* + aniline → Si–NHPh* + H₂", "vibrations": "calculated", "over_its_transition_state_from_the_bound_molecule": {"log10_prefactor_per_second_at_250_C": 11.6, "arrhenius_activation_energy_eV_at_250_C": {"r²SCAN+rVV10": 1.48, "rev-vdW-DF2": 1.43, "optB88-vdW": 1.49, "HSE06-D3(BJ)": 1.5, "ωB97M-V": 1.67}, "log10_rate_constant_per_second": {"r²SCAN+rVV10": [-6.1, -2.7, -0.4, 1.2], "rev-vdW-DF2": [-5.5, -2.2, 0.0, 1.6], "optB88-vdW": [-6.2, -2.8, -0.5, 1.1], "HSE06-D3(BJ)": [-6.3, -2.9, -0.6, 1.1], "ωB97M-V": [-8.4, -4.6, -2.0, -0.1], "spread": [2.9, 2.4, 2.0, 1.7]}}, "log10_reverse_rate_constant_per_second": {"r²SCAN+rVV10": [-9.6, -5.8, -3.3, -1.5], "rev-vdW-DF2": [-9.4, -5.7, -3.1, -1.3], "optB88-vdW": [-10.5, -6.5, -3.9, -2.0], "HSE06-D3(BJ)": [-9.4, -5.6, -3.1, -1.3], "ωB97M-V": [-7.7, -4.8, -2.8]}, "desorption_of_its_by_product": {"log10_prefactor_per_second_at_250_C": 12.6, "log10_rate_constant_per_second": {"r²SCAN+rVV10": ["at once", 13.0, 12.9, 12.8], "rev-vdW-DF2": ["at once", 12.9, 12.9, 12.8], "optB88-vdW": [12.7, 12.7, 12.7, 12.7], "HSE06-D3(BJ)": [12.7, 12.7, 12.7, 12.7], "ωB97M-V": [12.7, 12.7, 12.7, 12.7], "spread": [null, 0.3, 0.2, 0.1]}}, "log10_chance_that_a_colliding_molecule_reacts_before_it_leaves": {"r²SCAN+rVV10": [-18.7, -16.1, -14.2, -12.8], "rev-vdW-DF2": [-18.3, -15.7, -12.6], "optB88-vdW": [-17.6, -15.1, -13.4], "HSE06-D3(BJ)": [-17.7, -15.2, -13.5, -12.2], "ωB97M-V": [-20.0, -17.1, -15.1, -13.6]}, "log10_rate_per_site_per_second_if_it_were_the_only_reaction": {"r²SCAN+rVV10": [-14.3, -11.7, -9.9, -8.5], "rev-vdW-DF2": [-11.3, -9.6, -8.3], "optB88-vdW": [-13.1, -10.7, -9.1, -7.8], "HSE06-D3(BJ)": [-13.3, -10.8, -9.1, -7.9], "ωB97M-V": [-15.6, -12.7, -10.7, -9.3]}}, {"equation": "Ge–H* + aniline → Ge–NHPh* + H₂", "note": "A constrained structure stands in for its transition state, so its rate is rough.", "vibrations": "calculated and estimated", "over_its_transition_state_from_the_bound_molecule": {"log10_prefactor_per_second_at_250_C": 11.2, "log10_rate_constant_per_second": {"rev-vdW-DF2": [-10.5, -6.4, -3.6, -1.5], "optB88-vdW": [-10.9, -6.7, -3.8, -1.7], "HSE06-D3(BJ)": [-12.8, -8.2, -5.1, -2.8], "ωB97M-V": [-15.7, -10.6, -7.1, -4.6]}}, "log10_rate_per_site_per_second_if_it_were_the_only_reaction": {"rev-vdW-DF2": [-19.0, -15.5, -13.1, -11.4], "optB88-vdW": [-17.8, -14.6, -12.3, -10.7], "HSE06-D3(BJ)": [-19.7, -16.1, -13.6, -11.8], "ωB97M-V": [-23.0, -18.7, -15.8, -13.7]}}]}, "run_times": ["relaxations with a learned potential, and not DFT, 2 runs (94 atoms): 1 to 34 s each on one shared H100.", "anneals by molecular dynamics, and relaxations with a learned potential, and not DFT, 4 runs (92 to 94 atoms): 35 to 68 s each on one shared H100.", "search for poses with the learned potential PET-MAD-S 1.6.0 and D3 (94 atoms): 1,348 s on 16 vCPUs (AMD EPYC).", "r²SCAN+rVV10 relaxation in our DFT code, with the learned potential PET-MAD choosing the steps, 14 runs (80 to 94 atoms): 57 to 195 s each on 16 vCPUs (AMD EPYC, Intel Xeon).", "r²SCAN+rVV10 single point in our DFT code, with a search for lower electronic states, 19 runs (80 to 94 atoms): 74 to 712 s each on 16 vCPUs (AMD EPYC, Intel Xeon).", "r²SCAN+rVV10 relaxation of a molecule in our DFT code, with the learned potential PET-MAD choosing the steps, 3 runs (2 to 14 atoms): 20 to 25 s each on 8 vCPUs (AMD EPYC, Intel Xeon).", "r²SCAN+rVV10 single point of a molecule in our DFT code, with a search for lower electronic states, 3 runs (2 to 14 atoms): 24 to 47 s each on 8 vCPUs (AMD EPYC, Intel Xeon).", "search for the step's paths with the learned potential PET-MAD and D3(BJ), 3 runs (94 atoms): 2,548 to 7,192 s each on 16 vCPUs (AMD EPYC).", "first guesses at the step's saddles with the learned potential PET-MAD and D3(BJ), 3 runs (94 atoms): 221 to 353 s each on 16 vCPUs (AMD EPYC, Intel Xeon).", "searches for saddles and their ends with a learned potential, and not DFT, 8 runs (94 atoms): 32 to 556 s each on one shared H100.", "checks of the proposed structures with the learned potential PET-MAD and D3(BJ), 2 runs (94 atoms): 81 to 139 s each on 8 vCPUs (AMD EPYC).", "r²SCAN+rVV10 search for saddles and their ends in our DFT code, with the learned potential PET-MAD choosing the steps, 2 runs (94 atoms): 924 to 1,188 s each on 32 vCPUs (AMD EPYC, Intel Xeon).", "rev-vdW-DF2 single point of a molecule in our DFT code, with a search for lower electronic states, 3 runs (2 to 14 atoms): 10 to 17 s each on 8 vCPUs (AMD EPYC, Intel Xeon).", "optB88-vdW single point of a molecule in our DFT code, with a search for lower electronic states, 3 runs (2 to 14 atoms): 10 to 21 s each on 8 vCPUs (AMD EPYC, Intel Xeon).", "HSE06-D3(BJ) single point of a molecule in our DFT code, with a search for lower electronic states, 3 runs (2 to 14 atoms): 12 to 32 s each on 8 vCPUs (AMD EPYC, Intel Xeon).", "ωB97M-V single point of a molecule in our DFT code, with a search for lower electronic states, 3 runs (2 to 14 atoms): 30 to 78 s each on 8 vCPUs (AMD EPYC, Intel Xeon).", "rev-vdW-DF2 single point in our DFT code, with a search for lower electronic states, 4 runs (80 to 94 atoms): 50 to 323 s each on 16 vCPUs (AMD EPYC, Intel Xeon).", "optB88-vdW single point in our DFT code, with a search for lower electronic states, 4 runs (80 to 94 atoms): 59 to 100 s each on 16 vCPUs (AMD EPYC).", "HSE06-D3(BJ) single point in our DFT code, with a search for lower electronic states, 4 runs (80 to 94 atoms): 330 to 1,673 s each on 16 vCPUs (AMD EPYC, Intel Xeon).", "ωB97M-V single point in our DFT code, with a search for lower electronic states, 4 runs (80 to 94 atoms): 2,524 to 5,148 s each on 16 vCPUs (AMD EPYC, Intel Xeon).", "rev-vdW-DF2 single points on 4 structures in our DFT code, with a search for lower electronic states, 2 runs (94 atoms): 247 to 426 s each on 16 vCPUs (AMD EPYC, Intel Xeon).", "optB88-vdW single points on 4 structures in our DFT code, with a search for lower electronic states, 2 runs (94 atoms): 448 to 728 s each on 16 vCPUs (Intel Xeon).", "HSE06-D3(BJ) single points on 4 structures in our DFT code, with a search for lower electronic states, 2 runs (94 atoms): 2,711 to 2,853 s each on 16 vCPUs (Intel Xeon).", "ωB97M-V single points on 4 structures in our DFT code, with a search for lower electronic states, 2 runs (94 atoms): 10,465 to 12,561 s each on 16 vCPUs (AMD EPYC, Intel Xeon).", "search for the lowest product with the learned potential PET-MAD and D3(BJ) (94 atoms): 502 s on 16 vCPUs (AMD EPYC).", "r²SCAN+rVV10 search near a path's top in our DFT code, with the learned potential PET-MAD choosing the steps (94 atoms): 1,150 s on 16 vCPUs (Intel Xeon).", "r²SCAN+rVV10 force constants by finite differences in our DFT code, 13 runs (80 to 94 atoms): 145 to 3,949 s each on 16 vCPUs (AMD EPYC, Intel Xeon).", "r²SCAN+rVV10 force constants by finite differences in our DFT code, 2 runs (2 to 14 atoms): 40 to 442 s each on 8 vCPUs (AMD EPYC, Intel Xeon)."]}